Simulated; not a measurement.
{"formula": "KS3", "space_group": "P2_1/c", "property": "band gap under pressure", "method": {"name": "r²SCAN+rVV10, from cells of slightly less and more volume with the shape and atoms relaxed, at 0 K", "program": "dft", "known_error": "In our tests of r²SCAN on nine mostly stiff crystals without moments, the gap's dE/d ln V was on average 1.0 eV from the measured one and its dE/dP 7 meV per GPa, though a soft crystal's error per GPa can be many times that."}, "notes": ["The remaining notes are on the crystal's structure and ground state.", "The gap in r²SCAN+rVV10 is typically 20 to 30% too narrow, by our tests."], "caution": "Some of these results are doubtful; see the notes after them.", "structure": {"cell": {"a": 6.413, "b": 11.754, "c": 11.773, "beta": 106.44}, "sites": [["K", "4e", 0.2016, 0.1132, 0.4147], ["K", "4e", 0.2842, 0.6396, 0.4757], ["S", "4e", 0.0246, 0.0838, 0.838], ["S", "4e", 0.1121, 0.1816, 0.7168], ["S", "4e", 0.206, 0.1248, 0.0062], ["S", "4e", 0.2804, 0.6116, 0.0627], ["S", "4e", 0.431, 0.549, 0.2274], ["S", "4e", 0.4422, 0.1231, 0.7238]], "relaxed_in": "r²SCAN+rVV10", "starting_structure": "a calculated one from the Materials Project"}, "values": {"gap_slope_with_pressure_meV_per_GPa": -79.8, "gap_slope_with_log_volume_eV": 1.13, "least_direct_gap_slope_with_log_volume_eV": 0.95, "hydrostatic_bulk_modulus_GPa": 14.1}, "ground_state": {"method": "r²SCAN+rVV10", "program": "dft", "energy_above_hull_meV_per_atom": 1, "band_gap_eV": 1.85, "magnetic_order": "none"}, "notes_on_the_results": {"notes": ["With 2% less and more volume (steps of 0.02 in ln V), and the shape and atoms relaxed, the pressure changes by +0.30 and −0.26 GPa, which is a bulk modulus of 14.1 GPa. Each 1% of volume changes a by 0.26%, b by 0.29% and c by 0.46%, and the angles too.", "The r²SCAN+rVV10 gap changes by −22 meV when squeezed and by +23 meV when stretched, so dE/d ln V is 1.13 eV and dE/dP is −79.8 meV per GPa.", "The least direct gap changes by −19 meV when squeezed and by +19 meV when stretched, so its dE/d ln V is 0.95 eV and its dE/dP is −67.2 meV per GPa.", "A slope of under 1 eV in the volume is within the method's error, so even its sign is unsure."]}, "run_times": {"this_property": ["r²SCAN+rVV10 relaxation in a fixed cell, 7 runs (32 atoms, 48 k-points): from 43 s (6 steps) to 78 s (8 steps) on 16 vCPUs (AMD EPYC), summing to 7.7 min.", "r²SCAN+rVV10 single point with band energies, 3 runs (32 atoms, 12 k-points, bands at 25 k-points): 15 to 18 s each on 16 vCPUs (AMD EPYC), summing to 50 s.", "Together these used 2.3 vCPU-hours."]}}